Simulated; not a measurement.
{"formula": "Tl2PbZnF6", "space_group": "R-3", "property": "band gap", "method": {"name": "HSE06, without phonons or spin–orbit coupling, but for the values that name the coupling", "program": "dft", "known_error": "In our tests on ten halides of Tl or Pb, HSE06 without spin–orbit coupling missed the measured gap by 0.3 eV on average, either way."}, "notes": ["HSE06's band edges were sought on its k-mesh, at points where the ground state's bands lie at or near their edges, and where its own levels pointed to a narrower gap. So a place that symmetry doesn't fix is usually taken from those bands, and is only rough.", "The change that spin–orbit coupling makes to the gap is from HSE06 made self-consistent with it.", "In our tests on five halides of Tl or Pb, HSE06's gap with the coupling was 0.4 to 1.0 eV narrower than the measured one.", "Coordinates of k are in the reciprocal axes of the conventional cell."], "values": {"band_gap_eV": 4.77, "gap_type": "indirect", "valence_top_at": "zone-boundary point k = (0, 0.5, 1)", "conduction_bottom_at": "near k = (0.42, −0.21, 1.49)", "least_direct_gap_eV": 4.88, "least_direct_gap_at": "near k = (0.47, −0.25, 1.44)", "band_gap_with_spin_orbit_eV": 4.54, "least_direct_gap_with_spin_orbit_eV": 4.66}, "structure": {"cell": {"a": 6.384, "c": 14.556}, "sites": [["Tl", "6c", 0, 0, 0.2597], ["Pb", "3a", 0, 0, 0], ["Zn", "3b", 0, 0, 0.5], ["F", "18f", 0.0442, 0.4656, 0.2498]], "relaxed_in": "r²SCAN", "starting_structure": "a calculated one from the Alexandria database"}, "ground_state": {"method": "r²SCAN", "program": "dft", "energy_above_hull_meV_per_atom": 34, "band_gap_eV": 3.78, "band_gap_with_spin_orbit_eV": 3.55, "magnetic_order": "none"}, "notes_on_the_results": {"notes": ["The remaining notes are on the crystal's structure and ground state.", "The crystal's relaxation began in space group P-1 with 10 atoms in the primitive cell, and ended within 0.03 Å of the higher symmetry of space group R-3."]}, "run_times": {"this_property": ["HSE06 single point with band energies, 2 runs (10 atoms, 3×3×3 k-mesh): 6 s (bands at 3 k-points) and 14 s (bands at 11 k-points) on 16 vCPUs.", "HSE06+SOC single point with band energies (10 atoms, 3×3×3 k-mesh, bands at 3 k-points): 51 s on 16 vCPUs (AMD EPYC).", "Together these used 19 vCPU-minutes."]}}